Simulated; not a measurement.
{"formula": "LiBiF4", "space_group": "I4_1/a", "property": "vacancy", "of": {"defect": "Li vacancy", "charge": 0}, "method": {"name": "r²SCAN supercell, relaxed in a fixed cell", "program": "dft", "known_error": "In 25 pure metals the vacancy's energy was 0.3 eV from the measured one on average and up to 1.1 eV off, and five vacancies other than O's in compounds with a gap were 0.2 to 1.1 eV too low; no alloy or metallic compound was checked, and of magnetic compounds only two oxides, whose O vacancies were 0.3 and 0.9 eV too high."}, "notes": ["It is in a supercell of 60 atoms that repeats every 10.0 Å.", "In the compound the chemical potential of Li is at most its element's, and wherever it is lower, the vacancy costs less by as much.", "Only the neutral defect was calculated, though in a crystal with a gap a charged one may cost less.", "The values leave out spin–orbit coupling.", "The remaining notes are on the crystal's structure and ground state.", "Without spin–orbit coupling, the gap in r²SCAN of a compound of Pb, Bi or Po can be far wider than the real one, as it is in PbTe and Bi₂Te₃.", "With spin–orbit coupling a gap in r²SCAN is usually too narrow, so it needn't be nearer the real one than the gap without."], "caution": "Some of these results are doubtful; see the notes after them.", "structure": {"origin_choice": 2, "cell": {"a": 5.264, "c": 11.239}, "sites": [["Li", "4a", 0, 0.25, 0.125], ["Bi", "4b", 0, 0.25, 0.625], ["F", "16f", 0.158, 0.0243, 0.795]], "relaxed_in": "r²SCAN", "starting_structure": "a measured one from the Crystallography Open Database"}, "values": {"formation_energy_with_its_atom_put_in_its_element_eV": 6.41, "the_same_with_no_atom_moved_eV": 6.96, "element_as": "bcc Li (space group Im-3m)", "change_of_net_moment_muB": null}, "ground_state": {"method": "r²SCAN", "program": "dft", "energy_above_hull_meV_per_atom": 0, "magnetic_order": "none"}, "notes_on_the_results": {"notes": ["Relaxing moves the nearest atoms: 4 F by 0.14 Å outwards.", "It has no moment in this cell, where both spins share an odd number of electrons equally, though a lone vacancy would have at least one unpaired. The crystal's gap in r²SCAN is 5.40 eV, and the vacancy leaves 1.0 empty states about 0.1 eV above the valence band.", "Many real oxides, nitrides and halides trap a hole on one or two anions beside a cation's vacancy, and a functional without exact exchange tends to spread it. So such a vacancy's empty levels may lie much deeper in the gap, and nothing here shows that it is a shallow acceptor.", "A learned potential (PET-OMat) gave DFT its first guess, and found no other low minimum by pushing the atoms around this vacancy.", "The remaining notes are on the crystal's structure and ground state.", "Learned potentials relaxed some other structures of this formula and put them higher, and DFT didn't calculate them, so one may still be lower."]}, "run_times": {"this_property": ["The learned potential PET-OMat, relaxations of a supercell with a vacancy (59 atoms, 1 defect position): 46 s on 16 vCPUs (AMD EPYC).", "r²SCAN relaxation in a fixed cell, 2 runs (2×2×2 k-mesh, 5 steps): 12 s (60 atoms) and 13 s (59 atoms) on 16 vCPUs (AMD EPYC).", "r²SCAN single point, 3 runs (59 atoms): from 17 s to 19 s (both of those: 2×2×2 k-mesh, spin-polarised) on 16 vCPUs (AMD EPYC), summing to 53 s.", "r²SCAN single point, 3 runs: from 6 s (12 atoms, 40 k-points) to 17 s (59 atoms, 2×2×2 k-mesh) on 4 vCPUs (AMD EPYC), summing to 30 s.", "Together these used 35 vCPU-minutes.", "Its runs, timed or not, include those on the perfect crystal, but not any shared ones behind its element's energy."]}}